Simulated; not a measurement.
{"material": "AlP₀.₇₅Sb₀.₂₅/Si₀.₁₂₅Ge₀.₈₇₅ on Ge(110)", "family": "junctions between semiconductors of different families", "design": {"substrate": "Ge", "face": "110", "first": "AlP0.75Sb0.25", "second": "Si0.125Ge0.875"}, "junction": "AlP₀.₇₅Sb₀.₂₅/Si₀.₁₂₅Ge₀.₈₇₅ on Ge(110)", "substrate": "Ge", "face": "110", "method": "VASP. Each layer is strained to the substrate's lattice and relaxed in r²SCAN+rVV10. Its band edges are HSE06's, plus the shift that spin–orbit coupling gives the valence edge in r²SCAN. A superlattice of the two, relaxed in r²SCAN, lines them up. An alloy's conduction edge is the centre of its lowest unfolded valley. Its valence edge comes from the centre of its cell's three top levels, split again by the standard three-band formula, with its parents' calculated splitting under this strain and the cell's own strength of spin–orbit coupling.", "check_against_measurements": {"summary": "Against 14 measured junctions between families, the barrier for holes missed by 0.38 eV on average and by up to 0.75. Ten have germanium or its tin alloy as one side, six of them from one laboratory, and all ten steps came out too large in size. Only two join a III–V to a II–VI, and both came out about 0.2 eV too small. The other two, with silicon and copper chloride, came out 0.6 eV too small, and silicon-rich layers were left out of these rules after that was seen. Ten were measured on (001), where the offset depends on the interface's make-up, and all were calculated on (110). Barriers for electrons missed by 0.34 on average, their changes were no better than predicting none, and the gaps weren't scored.", "properties": {"barrier for holes": {"bar": "missed, with values 0.38 eV off on average against a bar of 0.34, though its error in a change is 0.17 where predicting no change has 0.49", "least_change_taken_as_resolved": "0.65 eV"}}, "failed": {"barrier for electrons": "an error in a change of 0.34 eV, against a bar of 0.17 and 0.33 for predicting no change"}}, "limits": "The atoms are at rest and the interfaces abrupt. Each layer is taken as coherent and uniform, whether or not it could be grown so. This method's gaps are mostly too small, by up to about 0.3 eV in cubic III–V compounds, 0.5 in cubic II–VI ones and 0.9 in ZnO, so it can close a narrow gap that is really open. Real interfaces between families mix and dope each other, which is left out. Against the centre of the top levels in cells of 256 atoms, in r²SCAN without spin–orbit coupling, an alloy's valence edge was mostly within 0.04 eV, but up to 0.12 too low in alloys of very unlike anions, whose highest, partly localised level lay up to 0.18 above it. The small cell also mixes the valleys, so the conduction edge can lie 0.3 eV above the cell's lowest level, and is then uncertain by about 0.1.", "definition": "A barrier is the step in energy that a carrier meets in passing from the first layer into the second, as the mean of the superlattice's two interfaces. For electrons it is the second layer's conduction edge less the first's, and for holes the first layer's valence edge less the second's.", "barriers_eV": {"HSE06": {"electrons": 0.198, "holes": -1.0}, "HSE06 with spin–orbit coupling": {"electrons": 0.198, "holes": -0.971}}, "alignment_as_calculated": "of type II, with electrons in the first layer and holes in the second, whose edges lie 0.57 eV apart (within the method's error of touching), though its smaller barrier is near enough to zero for the method's error to change the type", "first_layer": {"material": "AlP0.75Sb0.25", "cell": "one special quasirandom structure of 32 atoms", "unstrained_a_by_Vegards_law_A": 5.639, "mean_strain_in_plane_percent": 0.2, "strain_along_growth_axis_percent": -0.21, "mean_tensile_stress_in_plane_GPa": 0.6, "mean_bond_lengths_A": {"Al–P": 2.396, "Al–Sb": 2.602}, "band_gap_eV": {"HSE06": 1.64, "HSE06 with spin–orbit coupling": 1.54}, "HSE06_valleys_above_conduction_edge_eV": {"X": [0.06, 0.03, 0.0], "Δ": [0.19, 0.17, 0.13], "L": [1.03, 0.99, 1.02, 1.05], "Γ": [1.34]}, "splitting_of_top_two_valence_bands_from_its_parents_under_this_strain_eV": 0.016, "small_cells_own_highest_level_above_the_valence_edge_eV": 0.249, "structure_before_relaxing": {"cell_A": [[7.99, 0.0, 0.0], [0.0, 11.3, 0.0], [0.0, 0.0, 7.965]], "symbols": ["Al", "P", "Al", "P", "Al", "P", "Al", "P", "Al", "P", "Al", "P", "Al", "Sb", "Al", "P", "Al", "P", "Al", "P", "Al", "Sb", "Al", "Sb", "Al", "P", "Al", "P", "Al", "Sb", "Al", "P"], "positions_A": [[0.0, 0.0, 0.996], [0.0, 1.412, 2.987], [1.998, 2.825, 2.987], [1.998, 4.238, 0.996], [0.0, 0.0, 4.978], [0.0, 1.412, 6.97], [1.998, 2.825, 6.97], [1.998, 4.238, 4.978], [0.0, 5.65, 0.996], [0.0, 7.062, 2.987], [1.998, 8.475, 2.987], [1.998, 9.888, 0.996], [0.0, 5.65, 4.978], [0.0, 7.062, 6.97], [1.998, 8.475, 6.97], [1.998, 9.888, 4.978], [3.995, 0.0, 0.996], [3.995, 1.412, 2.987], [5.993, 2.825, 2.987], [5.993, 4.238, 0.996], [3.995, 0.0, 4.978], [3.995, 1.412, 6.97], [5.993, 2.825, 6.97], [5.993, 4.238, 4.978], [3.995, 5.65, 0.996], [3.995, 7.062, 2.987], [5.993, 8.475, 2.987], [5.993, 9.888, 0.996], [3.995, 5.65, 4.978], [3.995, 7.062, 6.97], [5.993, 8.475, 6.97], [5.993, 9.888, 4.978]]}, "structure_after_relaxing": {"cell_A": [[7.99, 0.0, 0.0], [0.0, 11.3, 0.0], [0.0, 0.0, 7.958]], "symbols": ["Al", "P", "Al", "P", "Al", "P", "Al", "P", "Al", "P", "Al", "P", "Al", "Sb", "Al", "P", "Al", "P", "Al", "P", "Al", "Sb", "Al", "Sb", "Al", "P", "Al", "P", "Al", "Sb", "Al", "P"], "positions_A": [[0.023, 0.002, 1.029], [0.022, 1.375, 2.964], [1.985, 2.752, 2.971], [1.974, 4.195, 1.063], [0.002, 0.03, 4.94], [0.037, 1.369, 6.989], [1.867, 2.925, 6.968], [1.968, 4.187, 4.899], [0.006, 5.559, 1.161], [0.022, 7.111, 2.947], [1.978, 8.474, 2.959], [1.972, 9.931, 1.073], [0.141, 5.684, 4.801], [0.019, 7.093, 6.988], [1.997, 8.757, 6.978], [1.974, 9.932, 4.893], [3.978, -0.114, 1.146], [3.967, 1.378, 2.957], [5.995, 2.635, 2.874], [6.016, 4.198, 1.094], [3.996, -0.082, 4.809], [3.979, 1.379, 6.976], [6.147, 2.814, 7.128], [6.005, 4.205, 4.932], [3.989, 5.533, 1.136], [3.971, 7.101, 2.95], [6.013, 8.447, 2.98], [6.019, 9.926, 1.067], [3.839, 5.654, 4.823], [3.973, 7.094, 6.987], [5.992, 8.723, 6.955], [6.018, 9.931, 4.891]]}}, "second_layer": {"material": "Si0.125Ge0.875", "cell": "one special quasirandom structure of 32 atoms", "unstrained_a_by_Vegards_law_A": 5.623, "mean_strain_in_plane_percent": 0.48, "strain_along_growth_axis_percent": -0.28, "mean_tensile_stress_in_plane_GPa": 0.9, "mean_bond_lengths_A": {"Ge–Ge": 2.45, "Si–Ge": 2.412, "Si–Si": 2.372}, "band_gap_eV": {"HSE06": 0.837, "HSE06 with spin–orbit coupling": 0.767}, "HSE06_valleys_above_conduction_edge_eV": {"L": [0.02, 0.0, 0.09, 0.09], "Δ": [0.16, 0.16, 0.18], "X": [0.32, 0.29, 0.28], "Γ": [0.31]}, "splitting_of_top_two_valence_bands_from_its_parents_under_this_strain_eV": 0.04, "small_cells_own_highest_level_above_the_valence_edge_eV": 0.006, "structure_before_relaxing": {"cell_A": [[7.99, 0.0, 0.0], [0.0, 11.3, 0.0], [0.0, 0.0, 7.929]], "symbols": ["Si", "Si", "Ge", "Ge", "Ge", "Ge", "Ge", "Si", "Ge", "Ge", "Ge", "Ge", "Ge", "Ge", "Ge", "Si", "Ge", "Ge", "Ge", "Ge", "Ge", "Ge", "Ge", "Ge", "Ge", "Ge", "Ge", "Ge", "Ge", "Ge", "Ge", "Ge"], "positions_A": [[0.0, 0.0, 0.991], [0.0, 1.412, 2.973], [1.998, 2.825, 2.973], [1.998, 4.238, 0.991], [0.0, 0.0, 4.956], [0.0, 1.412, 6.938], [1.998, 2.825, 6.938], [1.998, 4.238, 4.956], [0.0, 5.65, 0.991], [0.0, 7.062, 2.973], [1.998, 8.475, 2.973], [1.998, 9.888, 0.991], [0.0, 5.65, 4.956], [0.0, 7.062, 6.938], [1.998, 8.475, 6.938], [1.998, 9.888, 4.956], [3.995, 0.0, 0.991], [3.995, 1.412, 2.973], [5.993, 2.825, 2.973], [5.993, 4.238, 0.991], [3.995, 0.0, 4.956], [3.995, 1.412, 6.938], [5.993, 2.825, 6.938], [5.993, 4.238, 4.956], [3.995, 5.65, 0.991], [3.995, 7.062, 2.973], [5.993, 8.475, 2.973], [5.993, 9.888, 0.991], [3.995, 5.65, 4.956], [3.995, 7.062, 6.938], [5.993, 8.475, 6.938], [5.993, 9.888, 4.956]]}, "structure_after_relaxing": {"cell_A": [[7.99, 0.0, 0.0], [0.0, 11.3, 0.0], [0.0, 0.0, 7.93]], "symbols": ["Si", "Si", "Ge", "Ge", "Ge", "Ge", "Ge", "Si", "Ge", "Ge", "Ge", "Ge", "Ge", "Ge", "Ge", "Si", "Ge", "Ge", "Ge", "Ge", "Ge", "Ge", "Ge", "Ge", "Ge", "Ge", "Ge", "Ge", "Ge", "Ge", "Ge", "Ge"], "positions_A": [[0.005, 0.026, 1.017], [0.008, 1.393, 2.956], [1.965, 2.816, 2.996], [1.993, 4.234, 0.995], [0.028, -0.003, 4.929], [0.009, 1.393, 6.957], [1.991, 2.84, 6.915], [1.989, 4.227, 4.951], [0.005, 5.654, 0.991], [0.009, 7.066, 2.982], [1.994, 8.502, 2.997], [1.966, 9.92, 0.996], [0.028, 5.624, 4.956], [0.009, 7.066, 6.93], [1.989, 8.508, 6.917], [1.993, 9.896, 4.952], [3.99, 0.004, 0.992], [3.986, 1.416, 2.982], [6.024, 2.786, 2.974], [5.997, 4.233, 0.995], [3.967, -0.025, 4.956], [3.985, 1.416, 6.931], [5.997, 2.809, 6.938], [6.002, 4.227, 4.952], [3.99, 5.648, 0.995], [3.986, 7.071, 2.978], [5.997, 8.472, 2.975], [6.024, 9.919, 0.996], [3.968, 5.618, 4.952], [3.986, 7.072, 6.934], [6.002, 8.478, 6.939], [5.997, 9.896, 4.953]]}}, "superlattice_before_relaxing": {"cell_A": [[7.99, 0.0, 0.0], [0.0, 11.3, 0.0], [0.0, 0.0, 31.776]], "symbols": ["Al", "P", "Al", "P", "Al", "P", "Al", "P", "Al", "P", "Al", "P", "Al", "Sb", "Al", "P", "Al", "P", "Al", "P", "Al", "Sb", "Al", "Sb", "Al", "P", "Al", "P", "Al", "Sb", "Al", "P", "Al", "P", "Al", "P", "Al", "P", "Al", "P", "Al", "P", "Al", "P", "Al", "Sb", "Al", "P", "Al", "P", "Al", "P", "Al", "Sb", "Al", "Sb", "Al", "P", "Al", "P", "Al", "Sb", "Al", "P", "Si", "Si", "Ge", "Ge", "Ge", "Ge", "Ge", "Si", "Ge", "Ge", "Ge", "Ge", "Ge", "Ge", "Ge", "Si", "Ge", "Ge", "Ge", "Ge", "Ge", "Ge", "Ge", "Ge", "Ge", "Ge", "Ge", "Ge", "Ge", "Ge", "Ge", "Ge", "Si", "Si", "Ge", "Ge", "Ge", "Ge", "Ge", "Si", "Ge", "Ge", "Ge", "Ge", "Ge", "Ge", "Ge", "Si", "Ge", "Ge", "Ge", "Ge", "Ge", "Ge", "Ge", "Ge", "Ge", "Ge", "Ge", "Ge", "Ge", "Ge", "Ge", "Ge"], "positions_A": [[0.023, 0.002, 1.029], [0.022, 1.375, 2.964], [1.985, 2.752, 2.971], [1.974, 4.195, 1.063], [0.002, 0.03, 4.94], [0.037, 1.369, 6.989], [1.867, 2.925, 6.968], [1.968, 4.187, 4.899], [0.006, 5.559, 1.161], [0.022, 7.111, 2.947], [1.978, 8.474, 2.959], [1.972, 9.931, 1.073], [0.141, 5.684, 4.801], [0.019, 7.093, 6.988], [1.997, 8.757, 6.978], [1.974, 9.932, 4.893], [3.978, 11.186, 1.146], [3.967, 1.378, 2.957], [5.995, 2.635, 2.874], [6.016, 4.198, 1.094], [3.996, 11.218, 4.809], [3.979, 1.379, 6.976], [6.147, 2.814, 7.128], [6.005, 4.205, 4.932], [3.989, 5.533, 1.136], [3.971, 7.101, 2.95], [6.013, 8.447, 2.98], [6.019, 9.926, 1.067], [3.839, 5.654, 4.823], [3.973, 7.094, 6.987], [5.992, 8.723, 6.955], [6.018, 9.931, 4.891], [0.023, 0.002, 8.987], [0.022, 1.375, 10.922], [1.985, 2.752, 10.929], [1.974, 4.195, 9.021], [0.002, 0.03, 12.898], [0.037, 1.369, 14.947], [1.867, 2.925, 14.926], [1.968, 4.187, 12.857], [0.006, 5.559, 9.119], [0.022, 7.111, 10.905], [1.978, 8.474, 10.917], [1.972, 9.931, 9.031], [0.141, 5.684, 12.759], [0.019, 7.093, 14.946], [1.997, 8.757, 14.936], [1.974, 9.932, 12.852], [3.978, 11.186, 9.104], [3.967, 1.378, 10.915], [5.995, 2.635, 10.832], [6.016, 4.198, 9.052], [3.996, 11.218, 12.767], [3.979, 1.379, 14.934], [6.147, 2.814, 15.086], [6.005, 4.205, 12.89], [3.989, 5.533, 9.094], [3.971, 7.101, 10.908], [6.013, 8.447, 10.938], [6.019, 9.926, 9.025], [3.839, 5.654, 12.781], [3.973, 7.094, 14.945], [5.992, 8.723, 14.913], [6.018, 9.931, 12.849], [0.005, 0.026, 16.933], [0.008, 1.393, 18.872], [1.965, 2.816, 18.912], [1.993, 4.234, 16.911], [0.028, 11.297, 20.845], [0.009, 1.393, 22.873], [1.991, 2.84, 22.831], [1.989, 4.227, 20.867], [0.005, 5.654, 16.907], [0.009, 7.066, 18.899], [1.994, 8.502, 18.913], [1.966, 9.92, 16.912], [0.028, 5.624, 20.872], [0.009, 7.066, 22.846], [1.989, 8.508, 22.833], [1.993, 9.896, 20.869], [3.99, 0.004, 16.908], [3.986, 1.416, 18.898], [6.024, 2.786, 18.89], [5.997, 4.233, 16.911], [3.967, 11.275, 20.872], [3.985, 1.416, 22.847], [5.997, 2.809, 22.854], [6.002, 4.227, 20.868], [3.99, 5.648, 16.911], [3.986, 7.071, 18.894], [5.997, 8.472, 18.891], [6.024, 9.919, 16.912], [3.968, 5.618, 20.868], [3.986, 7.072, 22.851], [6.002, 8.478, 22.855], [5.997, 9.896, 20.869], [0.005, 0.026, 24.863], [0.008, 1.393, 26.802], [1.965, 2.816, 26.842], [1.993, 4.234, 24.841], [0.028, 11.297, 28.775], [0.009, 1.393, 30.803], [1.991, 2.84, 30.761], [1.989, 4.227, 28.797], [0.005, 5.654, 24.837], [0.009, 7.066, 26.829], [1.994, 8.502, 26.843], [1.966, 9.92, 24.842], [0.028, 5.624, 28.802], [0.009, 7.066, 30.776], [1.989, 8.508, 30.763], [1.993, 9.896, 28.799], [3.99, 0.004, 24.838], [3.986, 1.416, 26.828], [6.024, 2.786, 26.82], [5.997, 4.233, 24.841], [3.967, 11.275, 28.802], [3.985, 1.416, 30.777], [5.997, 2.809, 30.784], [6.002, 4.227, 28.798], [3.99, 5.648, 24.841], [3.986, 7.071, 26.824], [5.997, 8.472, 26.821], [6.024, 9.919, 24.842], [3.968, 5.618, 28.798], [3.986, 7.072, 30.781], [6.002, 8.478, 30.785], [5.997, 9.896, 28.799]]}, "superlattice_after_relaxing": {"cell_A": [[7.99, 0.0, 0.0], [0.0, 11.3, 0.0], [0.0, 0.0, 31.776]], "symbols": ["Al", "P", "Al", "P", "Al", "P", "Al", "P", "Al", "P", "Al", "P", "Al", "Sb", "Al", "P", "Al", "P", "Al", "P", "Al", "Sb", "Al", "Sb", "Al", "P", "Al", "P", "Al", "Sb", "Al", "P", "Al", "P", "Al", "P", "Al", "P", "Al", "P", "Al", "P", "Al", "P", "Al", "Sb", "Al", "P", "Al", "P", "Al", "P", "Al", "Sb", "Al", "Sb", "Al", "P", "Al", "P", "Al", "Sb", "Al", "P", "Si", "Si", "Ge", "Ge", "Ge", "Ge", "Ge", "Si", "Ge", "Ge", "Ge", "Ge", "Ge", "Ge", "Ge", "Si", "Ge", "Ge", "Ge", "Ge", "Ge", "Ge", "Ge", "Ge", "Ge", "Ge", "Ge", "Ge", "Ge", "Ge", "Ge", "Ge", "Si", "Si", "Ge", "Ge", "Ge", "Ge", "Ge", "Si", "Ge", "Ge", "Ge", "Ge", "Ge", "Ge", "Ge", "Si", "Ge", "Ge", "Ge", "Ge", "Ge", "Ge", "Ge", "Ge", "Ge", "Ge", "Ge", "Ge", "Ge", "Ge", "Ge", "Ge"], "positions_A": [[0.009, -0.139, 1.036], [0.023, 1.281, 2.941], [1.99, 2.667, 2.928], [1.999, 4.172, 1.064], [0.0, -0.039, 4.919], [0.035, 1.293, 6.96], [1.864, 2.842, 6.915], [1.963, 4.1, 4.852], [0.002, 5.534, 1.041], [0.024, 7.036, 2.891], [1.988, 8.396, 2.928], [2.0, 9.815, 1.01], [0.142, 5.601, 4.738], [0.018, 7.008, 6.929], [1.998, 8.671, 6.917], [1.971, 9.865, 4.847], [3.984, 11.166, 1.003], [3.967, 1.284, 2.888], [5.993, 2.549, 2.779], [5.988, 4.159, 1.018], [3.997, 11.141, 4.755], [3.979, 1.303, 6.922], [6.147, 2.736, 7.057], [6.009, 4.117, 4.846], [3.99, 5.55, 1.056], [3.968, 7.027, 2.939], [6.002, 8.356, 2.978], [5.988, 9.805, 1.061], [3.837, 5.557, 4.782], [3.975, 7.008, 6.939], [5.991, 8.639, 6.902], [6.02, 9.862, 4.857], [0.021, -0.082, 8.946], [0.021, 1.295, 10.881], [1.987, 2.667, 10.847], [1.974, 4.116, 8.953], [0.003, -0.08, 12.839], [0.041, 1.277, 14.9], [1.847, 2.863, 14.825], [1.969, 4.099, 12.758], [0.005, 5.476, 9.061], [0.021, 7.021, 10.856], [1.98, 8.379, 10.834], [1.973, 9.847, 8.964], [0.141, 5.583, 12.708], [0.025, 7.063, 14.865], [1.991, 8.743, 14.856], [1.977, 9.844, 12.745], [3.979, 11.105, 9.049], [3.969, 1.298, 10.866], [5.995, 2.556, 10.761], [6.017, 4.116, 8.981], [3.995, 11.123, 12.713], [3.98, 1.338, 14.867], [6.169, 2.735, 15.03], [6.004, 4.115, 12.826], [3.989, 5.447, 9.042], [3.972, 7.006, 10.861], [6.011, 8.354, 10.851], [6.018, 9.843, 8.959], [3.838, 5.561, 12.742], [3.97, 7.075, 14.872], [6.0, 8.696, 14.804], [6.016, 9.847, 12.728], [0.017, 0.155, 16.953], [0.008, 1.513, 18.904], [1.963, 2.918, 18.967], [1.96, 4.231, 16.897], [0.029, 11.37, 20.854], [0.01, 1.475, 22.893], [1.993, 2.929, 22.884], [1.993, 4.328, 20.922], [0.009, 5.671, 17.083], [0.009, 7.166, 18.987], [1.985, 8.592, 18.946], [1.938, 10.018, 16.95], [0.028, 5.716, 20.948], [0.01, 7.159, 22.911], [1.987, 8.603, 22.892], [1.997, 9.975, 20.914], [3.987, 0.011, 17.107], [3.99, 1.535, 18.99], [6.029, 2.891, 18.996], [6.033, 4.236, 16.97], [3.966, 11.361, 20.933], [3.986, 1.501, 22.905], [5.998, 2.896, 22.923], [5.997, 4.331, 20.956], [3.989, 5.599, 17.032], [3.989, 7.16, 18.917], [6.008, 8.572, 18.89], [6.057, 10.019, 16.893], [3.968, 5.727, 20.916], [3.984, 7.168, 22.902], [6.002, 8.571, 22.906], [5.992, 9.974, 20.898], [0.006, 0.119, 24.895], [0.009, 1.475, 26.838], [1.965, 2.898, 26.919], [1.992, 4.318, 24.908], [0.03, 11.4, 28.82], [0.005, 1.431, 30.884], [1.996, 2.882, 30.824], [1.99, 4.322, 28.876], [0.005, 5.742, 24.894], [0.009, 7.154, 26.879], [1.991, 8.593, 26.913], [1.964, 10.012, 24.905], [0.028, 5.724, 28.852], [0.009, 7.065, 30.886], [1.993, 8.512, 30.797], [1.991, 9.988, 28.876], [3.989, 0.092, 24.892], [3.986, 1.498, 26.877], [6.026, 2.867, 26.888], [5.998, 4.318, 24.911], [3.964, 11.377, 28.857], [3.988, 1.436, 30.881], [5.991, 2.859, 30.805], [6.0, 4.326, 28.852], [3.99, 5.736, 24.888], [3.985, 7.162, 26.867], [5.998, 8.565, 26.897], [6.026, 10.01, 24.903], [3.966, 5.716, 28.837], [3.984, 7.065, 30.879], [5.995, 8.489, 30.843], [5.997, 9.99, 28.892]]}, "run_times": ["r²SCAN+rVV10 relaxation of a strained layer in VASP, 2 runs (32 atoms): 1,022 to 2,198 s each on 16 vCPUs (AMD EPYC, Intel Xeon).", "r²SCAN and HSE06 levels of a strained layer in VASP, 2 runs (32 atoms): 579 to 4,660 s each on 16 vCPUs (AMD EPYC).", "r²SCAN levels of a strained layer, without and with spin–orbit coupling, in VASP, 2 runs (32 atoms): 328 to 1,088 s each on 16 vCPUs (AMD EPYC).", "r²SCAN relaxation of the superlattice in VASP (128 atoms): 1,887 s on 60 vCPUs (AMD EPYC)."]}